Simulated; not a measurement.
{"formula": "Sc3IrGa3Si2", "space_group": "P-62m", "property": "plasma frequency and Fermi velocity", "method": {"name": "r²SCAN", "program": "The DFT code and BoltzTraP2 26.3.1", "known_error": "In our tests on 28 metals, its plasma frequencies missed the measured ones by 13% in the median and were mostly too high, most of all in the magnets Fe and FeSn, at 1.7 and 2.6 times the measured."}, "notes": ["BoltzTraP2 interpolated the bands from 126 irreducible k-points. The sums over the Fermi surface are at 300 K, without spin–orbit coupling. The plasma frequency is Drude's, unscreened. All electrons are taken to have one mean free path λ, which isn't calculated. Correlations that make electrons heavier are left out."], "structure": {"cell": {"a": 6.591, "c": 4.04}, "sites": [["Sc", "3f", 0.4159, 0, 0], ["Ir", "1a", 0, 0, 0], ["Ga", "3g", 0.7548, 0, 0.5], ["Si", "2d", "1/3", "2/3", 0.5]], "relaxed_in": "r²SCAN", "starting_structure": "a calculated one from the Alexandria database"}, "values": {"plasma_frequency_eV": 2.94, "rms_fermi_velocity_1e5_m_per_s": 4.85, "resistivity_times_mean_free_path_1e-16_ohm_m2": 28.9, "lowest_plasma_frequency_eV": 2.87, "highest_plasma_frequency_eV": 3.06, "resistivity_times_mean_free_path_along_best_axis_1e-16_ohm_m2": 21.9, "resistivity_times_mean_free_path_along_worst_axis_1e-16_ohm_m2": 34.3}, "ground_state": {"method": "r²SCAN", "program": "dft", "energy_above_hull_meV_per_atom": 9, "magnetic_order": "none"}, "notes_on_the_results": {"notes": ["The plasma frequency is 2.87 eV in the ab plane and 3.06 along c, with a root mean square of 2.94. On their own k-mesh, these sums have 0.24 states per eV and atom at the Fermi level.", "The resistivity times λ is 34.3 × 10⁻¹⁶ Ω m² in the ab plane and 21.9 along c, with a harmonic mean of 28.9."]}, "run_times": {"this_property": ["r²SCAN single point with band energies, 2 runs (9 atoms, 360 k-points): 16 s (bands at 56 k-points) and 25 s (bands at 126 k-points) on 4 vCPUs (AMD EPYC).", "r²SCAN single point with band energies (9 atoms, 360 k-points, bands at 320 k-points): 9 s on 16 vCPUs (AMD EPYC).", "BoltzTraP2, band interpolation and Boltzmann transport, 2 runs (9 atoms, 6 bands): 6 s (56 irreducible k-points) and 7 s (126 irreducible k-points) on 4 vCPUs (AMD EPYC).", "Together these used 6.0 vCPU-minutes."]}}